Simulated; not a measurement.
{"material": "amorphous AlN", "defect": "Sn in place of Al", "method": "These results are calculated by density functional theory, in the hybrid HSE06 unless a key names another functional. The film is modelled by 6 periodic cells, with no surface, which were chosen from 12 for a low energy and a wide gap. First the learned potential PET-MAD-S 1.6 quenched them from the melt at about 100 K/ps, with springs to keep hot anions from pairing. r²SCAN then aged each by keeping whichever of over 100 local disturbances lowered it, and r²SCAN+rVV10 relaxed it to zero stress. Plain r²SCAN then relaxed its atoms once more. Each site is a random Al atom of a cell. The film only relaxes about the defect, and isn't melted or annealed with it, so an impurity that was there during growth may be bonded otherwise. Our plane-wave PAW DFT code relaxed each charge at fixed volume and spin, first in r²SCAN (500 eV) from distorted starts and from the neighbouring charges' structures, and then in HSE06 (450 eV) from the best of those, at the k-point (¼, ¼, ¼), with Γ too for the band edges. Spin–orbit coupling and zero-point motion are left out. Charged cells have Kumagai and Oba's correction, and vertical levels that of Gake et al., both in our own code, with the film's dielectric constants from perturbation theory in r²SCAN, at Γ in one to three of its cells.", "known_error": "In our tests, mostly on vacancies, H and main-group guests in oxides and nitrides, a site's thermodynamic level in HSE06 moved by 0.05 eV in VASP at the same structures (root mean square), by 0.2 in a cell four times as large, and by 0.2 with 60% more starts, which moved a mean of six sites by 0.1. Most hardly moved, and a few by 1 eV or more. Those starts moved HSE06's vertical levels by 0.4 eV, and formation energies in both HSE06 and r²SCAN by 0.2, apart from two sites in Si₃N₄. Where we compared them, HSE06's gaps of such cells lay from about 1.5 eV under measured ones (SiO₂ and AlN) to about 1 over (Nb₂O₅), so whether a level near an edge is in a real film's gap isn't settled.", "check_against_measurements": "We found no measured level of an identified defect in an amorphous nitride. In HSE06, eleven vertical levels in amorphous oxides were 0.9 eV from measured absorption, photoemission and detrapping energies (root mean square), which misses our bar of 0.6, though an absorption also has the attraction that these leave out. The error in a change was 1.2 eV, against 2.1 for predicting none. HSE06's thermodynamic levels in two silicate glasses failed against redox potentials in melts: under 80% of pairs were in order, and changes were worse than predicting none. A melt compensates each charge and these cells don't, and the errors follow the defect's charge, by about 1 eV for each unit.", "definitions": "A level is the Fermi level at which two relaxed charges are equal in energy, whatever barrier lies between them. A vertical level keeps the atoms of its first charge, and has no attraction between electron and hole. Each method's edges are its own highest filled and lowest empty levels of the same cell with nothing added. They can be tail states, and they and the film's own traps can lie on the miscoordinated atoms that a fast quench leaves. U is the level at which a charge gains an electron less that at which it loses one. It is given only at sites where every carrier is on or beside the defect, and the spin on the Sn changes in both steps with no bond between anions made or broken, so its mean needn't be the difference of the mean levels. A carrier counts as spread if under about half of it lies in a sphere of 15 atoms' volume. So small a cell can't hold a shallow, hydrogen-like state. A state with no unpaired electron is spin-restricted. Each method has its own state of each charge, which is the lowest that it found, except that one with a spread carrier has to be 0.7 eV lower to count, and one with a carrier trapped elsewhere 0.5 eV. Charges that weren't tried can be lower, as the film itself can trap further carriers. A bond is any contact within 0.45 Å of the covalent radii's sum that no third atom bridges at over 80°. Formation energies have the Fermi level at the method's own valence edge, and exchange atoms with grey Sn and fcc Al. They leave out what the glass itself gained, where undoing the defect shows a gain. If the Sn held all the change, its formal valence would be the charge plus 3. An atom's spin or share is that in its Voronoi cell.", "charges_tried": ["+1", "0", "−1"], "site": "4 of 6", "place_angstrom": [3.12, 8.49, 3.56], "bonds_of_the_Al_that_was_there_in_r2scan": "N at 1.78, N at 1.89, N at 1.90, N at 1.93 Å", "the_host_cells_atoms_by_number_of_bonds_in_r2scan": {"Al": {"3": 1, "4": 46, "5": 7}, "N": {"3": 2, "4": 48, "5": 4}}, "structure_before_relaxing_made_from_the_r2scan_host": {"lattice_angstrom": [[10.64, 0.032, 0.076], [0.032, 10.43, -0.013], [0.077, -0.012, 10.576]], "positions_angstrom": {"Al1": [0.08, 3.07, 1.51], "Al2": [3.07, 3.38, 2.06], "Al3": [7.61, 7.32, 9.14], "Al4": [1.9, 0.42, 2.37], "Al5": [6.91, 9.7, 7.5], "Al6": [1.07, 4.01, 9.24], "Al7": [3.05, 5.89, 10.3], "Al8": [10.5, 1.34, 9.67], "Al9": [6.31, 9.8, 10.33], "Al10": [8.02, 2.43, 0.24], "Al11": [1.27, 5.25, 1.97], "Al12": [1.9, 6.52, 4.48], "Al13": [4.07, 3.33, 9.37], "Al14": [9.0, 4.56, 8.73], "Al15": [5.57, 10.04, 2.49], "Al16": [0.2, 6.33, 6.88], "Al17": [3.34, 9.03, 0.44], "Al18": [6.84, 1.03, 5.59], "Al19": [6.19, 1.98, 8.67], "Al20": [9.83, 1.32, 5.18], "Al21": [0.32, 9.42, 4.92], "Al22": [7.14, 7.57, 1.67], "Al23": [8.48, 9.58, 3.5], "Al24": [8.55, 4.41, 5.58], "Al25": [6.03, 8.56, 4.52], "Al26": [3.07, 5.5, 7.19], "Al27": [9.64, 6.77, 3.81], "Al28": [3.93, 2.73, 6.53], "Al29": [3.9, 0.07, 8.43], "Al30": [5.58, 2.26, 0.91], "Al31": [10.1, 0.77, 2.19], "Al32": [7.27, 4.97, 2.44], "Al33": [9.98, 9.31, 7.76], "Al34": [0.58, 8.18, 1.86], "Al35": [7.62, 2.28, 3.06], "Al36": [5.61, 3.94, 4.78], "Al37": [4.65, 7.67, 8.6], "Al38": [6.13, 4.9, 7.8], "Al39": [1.31, 8.48, 9.44], "Al40": [6.55, 5.11, 10.47], "Al41": [1.56, 1.09, 7.09], "Al42": [4.76, 6.52, 5.56], "Al43": [9.36, 9.02, 0.22], "Al44": [0.72, 3.85, 6.39], "Al45": [4.42, 5.67, 2.53], "Al46": [8.21, 7.48, 5.93], "Al47": [4.45, 10.44, 5.56], "Al48": [2.36, 1.4, 10.29], "Al49": [4.65, 2.03, 3.53], "Al50": [9.65, 6.08, 0.57], "Al51": [1.67, 2.32, 4.13], "Al52": [2.36, 8.47, 6.65], "Al53": [8.63, 2.49, 7.47], "N54": [3.01, 5.25, 1.38], "N55": [9.71, 9.47, 2.03], "N56": [10.6, 0.18, 6.51], "N57": [4.95, 9.48, 0.95], "N58": [7.79, 4.22, 7.28], "N59": [4.72, 4.62, 6.38], "N60": [1.64, 5.47, 5.97], "N61": [10.68, 4.83, 8.02], "N62": [0.83, 1.36, 0.94], "N63": [3.75, 7.24, 6.98], "N64": [3.74, 6.7, 3.94], "N65": [1.8, 8.37, 4.89], "N66": [5.96, 6.11, 1.59], "N67": [8.29, 8.37, 7.62], "N68": [3.0, 1.65, 3.05], "N69": [4.53, 3.91, 3.27], "N70": [0.29, 4.58, 0.42], "N71": [9.78, 2.97, 5.95], "N72": [6.18, 9.81, 5.86], "N73": [5.14, 1.95, 5.31], "N74": [9.07, 2.22, 1.83], "N75": [2.22, 9.07, 2.0], "N76": [7.67, 8.48, 10.61], "N77": [9.43, 6.05, 5.59], "N78": [1.22, 3.64, 2.88], "N79": [6.49, 6.97, 5.33], "N80": [6.93, 3.66, 1.12], "N81": [2.08, 2.57, 5.98], "N82": [2.85, 4.7, 8.9], "N83": [5.98, 6.44, 8.87], "N84": [4.34, 1.9, 8.16], "N85": [7.38, 3.95, 4.11], "N86": [0.79, 7.99, 7.64], "N87": [1.35, 2.11, 8.81], "N88": [9.18, 2.68, 9.31], "N89": [6.01, 1.41, 2.54], "N90": [8.37, 5.76, 9.91], "N91": [7.35, 1.2, 7.38], "N92": [10.2, 10.01, 9.45], "N93": [0.72, 6.65, 3.0], "N94": [8.64, 6.3, 2.25], "N95": [5.84, 3.79, 9.25], "N96": [2.64, 10.11, 9.72], "N97": [5.47, 9.42, 8.65], "N98": [0.48, 0.73, 3.77], "N99": [3.13, 7.59, 9.82], "N100": [10.71, 7.64, 0.24], "N101": [6.7, 1.21, 10.29], "N102": [3.04, 10.24, 6.79], "N103": [3.68, 2.52, 0.43], "N104": [9.35, 8.5, 4.69], "N105": [8.22, 0.94, 4.32], "N106": [6.93, 8.87, 2.96], "N107": [4.47, 9.58, 3.95], "Sn108": [3.12, 8.49, 3.56]}}, "gap_in_hse06_ev": 3.6, "gap_in_r2scan_ev": 2.86, "levels": [{"charges": "+1/0", "above_valence_edge_in_hse06_ev": 2.71, "below_conduction_edge_in_hse06_ev": 0.9, "above_valence_edge_in_r2scan_ev": 1.98}, {"charges": "0/−1", "above_valence_edge_in_hse06_ev": 2.23, "below_conduction_edge_in_hse06_ev": 1.37, "above_valence_edge_in_r2scan_ev": 1.71}, {"charges": "+1/−1", "above_valence_edge_in_hse06_ev": 2.47, "below_conduction_edge_in_hse06_ev": 1.14, "above_valence_edge_in_r2scan_ev": 1.84}], "vertical_levels": [{"from_charge": "0", "to_charge": "+1", "above_valence_edge_in_hse06_ev": 1.04, "below_conduction_edge_in_hse06_ev": 2.56}, {"from_charge": "0", "to_charge": "−1", "above_valence_edge_in_hse06_ev": 3.15, "below_conduction_edge_in_hse06_ev": 0.45}, {"from_charge": "−1", "to_charge": "0", "above_valence_edge_in_hse06_ev": 1.46, "below_conduction_edge_in_hse06_ev": 2.14}], "u_by_charge_in_hse06_ev": {"0": -0.48}, "states_in_hse06": [{"charge": "+1", "unpaired_electrons": 0, "lowest_of_the_charges_tried_at_fermi_levels": "below 2.47 eV", "formation_energy_in_r2scan_ev": 3.33, "correction_included_in_hse06_ev": 0.37, "bonds_of_the_added_Sn": "N at 1.94, N at 2.02, N at 2.06, N at 2.06 Å", "unpaired_electrons_tried_in_either_method": [0], "starts": {"HSE06": 1, "r²SCAN": 8}, "largest_force_ev_per_angstrom": 0.017, "relaxed_positions_of_atoms_that_moved_over_0.15_angstrom": {"N75": [2.11, 9.15, 1.84]}}, {"charge": "0", "unpaired_electrons": 1, "carriers": "on or beside the defect", "formation_energy_in_r2scan_ev": 5.31, "bonds_of_the_added_Sn": "N at 2.13, N at 2.13, N at 2.15, N at 2.33, Al at 2.62 Å", "atoms_with_most_spin": [{"atom": "Sn108", "spin": 0.33}, {"atom": "N64", "spin": 0.19, "from_the_added_atom_angstrom": 2.1, "bonds": "Al at 1.89, Al at 1.90, Al at 1.93, Sn at 2.15 Å"}, {"atom": "N57", "spin": 0.15, "from_the_added_atom_angstrom": 2.3, "bonds": "Al at 1.79, Al at 1.81, Al at 1.84, Sn at 2.33 Å"}], "other_minima": [{"uncorrected_energy_over_this_in_hse06_ev": 0.16, "unpaired_electrons": 1}], "unpaired_electrons_tried_in_either_method": [1], "starts": {"HSE06": 2, "r²SCAN": 12}, "largest_force_ev_per_angstrom": 0.022, "relaxed_positions_of_atoms_that_moved_over_0.15_angstrom": {"Al2": [3.01, 3.2, 2.05], "Al4": [2.39, -0.35, 3.47], "Al12": [2.0, 6.71, 4.44], "Al17": [3.26, 9.18, 0.28], "Al31": [10.42, 0.73, 2.15], "Al45": [4.47, 5.4, 2.5], "N62": [0.71, 1.5, 0.7], "N64": [3.83, 6.43, 4.0], "N65": [1.84, 8.6, 4.79], "N68": [2.99, 1.39, 3.19], "N69": [4.5, 3.74, 3.23], "N96": [2.59, 10.18, 9.58], "Sn108": [3.94, 7.97, 2.5]}}, {"charge": "−1", "unpaired_electrons": 0, "carriers": "on or beside the defect", "lowest_of_the_charges_tried_at_fermi_levels": "above 2.47 eV", "formation_energy_in_r2scan_ev": 7.02, "correction_included_in_hse06_ev": -0.09, "bonds_of_the_added_Sn": "N at 2.10, N at 2.22, N at 2.33, N at 2.44, Al at 2.49 Å", "unpaired_electrons_tried_in_either_method": [0, 2], "starts": {"HSE06": 1, "r²SCAN": 31}, "largest_force_ev_per_angstrom": 0.025, "relaxed_positions_of_atoms_that_moved_over_0.15_angstrom": {"Al2": [3.1, 3.41, 1.9], "Al4": [2.4, -0.55, 3.53], "Al12": [2.04, 6.67, 4.46], "Al17": [3.24, 9.23, 0.27], "Al31": [10.46, 0.68, 2.16], "Al45": [4.49, 5.47, 2.51], "Al47": [4.27, 10.49, 5.29], "Al51": [1.74, 2.15, 4.15], "N57": [4.87, 9.63, 0.92], "N62": [0.73, 1.46, 0.69], "N64": [3.83, 6.32, 4.07], "N65": [1.8, 8.55, 4.81], "N66": [6.09, 6.0, 1.63], "N68": [3.18, 1.07, 3.84], "N69": [4.5, 3.73, 3.15], "N72": [6.01, 9.89, 5.79], "N73": [5.25, 2.12, 5.33], "N74": [9.14, 2.11, 1.91], "N75": [2.16, 9.14, 1.85], "N78": [1.4, 3.42, 2.78], "N96": [2.58, 10.18, 9.52], "N107": [4.44, 9.29, 3.81], "Sn108": [3.92, 7.88, 2.33]}}]}